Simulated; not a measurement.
{"formula": "CsTl2Br2Cl", "space_group": "I4/mmm", "property": "effective masses", "method": {"name": "r²SCAN+rVV10 without spin–orbit coupling or phonons, as the bare bands' conductivity masses, averaged over each edge's carriers at 300 K", "program": "The DFT code and BoltzTraP2 26.3.1", "known_error": "Without spin–orbit coupling, masses in compounds of Tl, Pb, Bi, Po or At can be far off, and in our tests on two lead chalcogenides were about four times the measured ones or more."}, "notes": ["A carrier's mass is the harmonic mean over directions.", "The distance to the next band is the least at one k-point, among the states within 0.1 eV of the edge.", "Spin–orbit coupling on its heavy atoms can change the masses markedly.", "Coordinates of k are in the reciprocal axes of the conventional cell.", "The remaining notes are on the crystal's structure and ground state.", "Without spin–orbit coupling, the gap in r²SCAN+rVV10 of a halide of Tl or Pb is typically about 10% too narrow.", "With spin–orbit coupling a gap in r²SCAN+rVV10 is usually too narrow, so it needn't be nearer the real one than the gap without."], "values": {"electron_mass_mₑ": 0.55, "electron_masses_by_direction_mₑ": {"in the ab plane": 0.37, "along c": 12}, "electron_density_of_states_mass_mₑ": 2.2, "effective_density_of_conduction_states_at_300_K_per_cm3": 8e+19, "conduction_bottom_at": "zone-boundary point k = (0.5, 0, 0.5)", "distance_to_the_next_conduction_band_eV": 0.01, "hole_mass_mₑ": 0.7, "hole_masses_by_direction_mₑ": {"in the ab plane": 0.48, "along c": 6.9}, "hole_density_of_states_mass_mₑ": 1.9, "effective_density_of_valence_states_at_300_K_per_cm3": 6.7e+19, "valence_top_at": "near k = (0.51, 0, 0.05)", "distance_to_the_next_valence_band_eV": 0.22}, "structure": {"cell": {"a": 4.735, "c": 20.169}, "sites": [["Cs", "2a", 0, 0, 0], ["Tl", "4e", 0, 0, 0.3358], ["Br", "4e", 0, 0, 0.1762], ["Cl", "2b", 0, 0, 0.5]], "relaxed_in": "r²SCAN+rVV10", "starting_structure": "a calculated one, made by putting other elements into a structure from the Materials Project or the Crystallography Open Database and relaxing it with the learned potential PET-OMat"}, "ground_state": {"method": "r²SCAN+rVV10", "program": "dft", "energy_above_hull_meV_per_atom": 46, "magnetic_order": "none"}, "run_times": {"this_property": ["r²SCAN+rVV10 single point with band energies, 2 runs (6 atoms, 75 k-points): 6 s (bands at 1 k-point) and 10 s (bands at 30 k-points) on 4 vCPUs (Intel Xeon).", "r²SCAN+rVV10 single point with band energies, 5 runs (6 atoms, 75 k-points): from 5 s (bands at 110 k-points) to 11 s (bands at 251 k-points) on 16 vCPUs (Intel Xeon), summing to 39 s.", "BoltzTraP2, band interpolation and Boltzmann transport (6 atoms, 4 bands, 587 irreducible k-points): 12 s on 4 vCPUs (Intel Xeon).", "Together these used 12 vCPU-minutes."]}}